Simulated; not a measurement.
{"formula": "Mg2AgAu", "space_group": "Fm-3m", "property": "Mössbauer parameters", "of": {"nucleus": "197Au"}, "method": {"name": "r²SCAN", "program": "dft", "known_error": "In our tests on ten salts, and no alloy, its splittings missed the measured ones by 0.4 mm/s on average, and by as much where they were small."}, "notes": ["The parameters are for atoms at rest. They are calculated with harder PAW data than usual. Velocities are for the γ ray of 77.3 keV.", "The line was fitted to shifts from −1.47 to +2.45 mm/s, so one outside that range may be further off.", "The values leave out spin–orbit coupling."], "structure": {"cell": {"a": 6.561}, "sites": [["Mg", "8c", 0.25, 0.25, 0.25], ["Ag", "4a", 0, 0, 0], ["Au", "4b", 0.5, 0.5, 0.5]], "relaxed_in": "r²SCAN", "starting_structure": "a calculated one from the Open Quantum Materials Database"}, "values": {"sites": {"Au": {"isomer_shift_mm_per_s": null, "quadrupole_splitting_mm_per_s": 0}}}, "ground_state": {"method": "r²SCAN", "program": "dft", "energy_above_hull_meV_per_atom": 0, "magnetic_order": "none"}, "notes_on_the_results": {"notes": ["At Au the isomer shift comes out as +4.50 mm/s.", "By Löwdin's projections, Au's d orbitals hold 9.82 electrons. These counts move charge from anions to cations, so they compare only between sites with like neighbours, and to about 0.03 electron.", "The isomer shift is against a source in Pt, from the density at the nucleus by a straight line that is fitted to the measured shifts of 12 sites. It misses those by nearly a fifth of their range, so the shift isn't given as a value."]}, "run_times": {"this_property": ["r²SCAN single point with electric field gradients, 2 runs (4 atoms, 800 eV cutoff): 24 s (18×18×18 k-mesh) and 42 s (24×24×24 k-mesh) on 4 vCPUs (AMD EPYC).", "r²SCAN single point (4 atoms, 14×14×14 k-mesh): 10 s on 4 vCPUs (AMD EPYC).", "Together these used 5.1 vCPU-minutes."]}}